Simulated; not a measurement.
{"series": "Mg adatoms at steps of Ag", "what_changes": "the step", "about": "These values are gathered from the members' own records, and the series may have further members that aren't given here. A pair of members is compared in the methods that have both. The methods disagree on it if two put it in opposite orders, each by more than any stated margin, and it's otherwise too close to tell if one is within that margin. Signs are counted likewise. A percentage is null where the mean size is within the margin. Agreement between methods doesn't show that they're right.", "quantities": [{"quantity": "barrier for hopping along the step's foot, in eV", "methods_and_checks": ["Plane-wave PAW in the DFT code. Sites and paths were searched on a learned potential that was corrected to each member's first method, and were converged in every semilocal one, while any hybrid's values are single points. The steps lie only four to six rows apart, and wider terraces weren't tried. That, the slab's thinness and its k-mesh can each move a small value by a large part of itself. A barrier for hopping is the highest saddle on the lowest route that was found from the adatom's lowest site to a copy of it, less that site's energy. Against 5 measured barriers along steps, r²SCAN+rVV10's median error is 35% (0.27 eV), and against 10 measured Ehrlich–Schwoebel barriers it is 0.15 eV (120% of their mean size), with 0.68 eV the worst. PBEsol's are 39% and 136%, and RPBE's 30% and 98%. Always guessing the median measured value would err by 18% and 0.05 eV (44%), so both miss our marks. It was noticed afterwards that one measured descent probably counts from a trap at the step's brink. Counted so, r²SCAN+rVV10's median error falls to 0.10 eV (85%), which still misses. Real steps have kinks, at which descent can be easier."], "members": [{"member": "a B step (with a triangular microfacet) of Ag(111)", "r²SCAN+rVV10": 0.198, "PBEsol": 0.212, "RPBE": 0.175}, {"member": "a close-packed step of Ag(100)", "r²SCAN+rVV10": 0.258, "PBEsol": 0.276, "RPBE": 0.232}, {"member": "an A step (with a square microfacet) of Ag(111)", "r²SCAN+rVV10": 0.228, "PBEsol": 0.243, "RPBE": 0.225}], "agreement": {"margin": 0.02, "all methods": {"on_each_member's_sign": {"agree": 3, "disagree": 0}, "on_each_pair's_order": {"agree": 2, "disagree": 0, "too_close_to_tell": 1}}, "PBEsol against r²SCAN+rVV10": {"on_each_member's_sign": {"agree": 3, "disagree": 0}, "on_each_pair's_order": {"agree": 3, "disagree": 0}, "mean_difference": 0.0157, "mean_absolute_difference_as_percent_of_the_mean_size": 6.9, "mean_absolute_difference_in_changes_between_members_as_percent_of_their_mean_size": 6.7}, "RPBE against r²SCAN+rVV10": {"on_each_member's_sign": {"agree": 3, "disagree": 0}, "on_each_pair's_order": {"agree": 2, "disagree": 0, "too_close_to_tell": 1}, "mean_difference": -0.0173, "mean_absolute_difference_as_percent_of_the_mean_size": 7.6, "mean_absolute_difference_in_changes_between_members_as_percent_of_their_mean_size": 38.3}}}, {"quantity": "Ehrlich–Schwoebel barrier, by a hop, in eV", "methods_and_checks": ["Plane-wave PAW in the DFT code. Sites and paths were searched on a learned potential that was corrected to each member's first method, and were converged in every semilocal one, while any hybrid's values are single points. The steps lie only four to six rows apart, and wider terraces weren't tried. That, the slab's thinness and its k-mesh can each move a small value by a large part of itself. An Ehrlich–Schwoebel barrier is the descent's saddle less that of the terrace's hop. Against 5 measured barriers along steps, r²SCAN+rVV10's median error is 35% (0.27 eV), and against 10 measured Ehrlich–Schwoebel barriers it is 0.15 eV (120% of their mean size), with 0.68 eV the worst. PBEsol's are 39% and 136%, and RPBE's 30% and 98%. Always guessing the median measured value would err by 18% and 0.05 eV (44%), so both miss our marks. It was noticed afterwards that one measured descent probably counts from a trap at the step's brink. Counted so, r²SCAN+rVV10's median error falls to 0.10 eV (85%), which still misses. Real steps have kinks, at which descent can be easier."], "members": [{"member": "a B step (with a triangular microfacet) of Ag(111)", "r²SCAN+rVV10": 0.312, "PBEsol": 0.319, "RPBE": 0.218}, {"member": "a close-packed step of Ag(100)", "r²SCAN+rVV10": 0.294, "PBEsol": 0.302, "RPBE": 0.186}, {"member": "an A step (with a square microfacet) of Ag(111)", "r²SCAN+rVV10": 0.32, "PBEsol": 0.358, "RPBE": 0.226}], "agreement": {"margin": 0.02, "all methods": {"on_each_member's_sign": {"agree": 3, "disagree": 0}, "on_each_pair's_order": {"agree": 1, "disagree": 0, "too_close_to_tell": 2}}, "PBEsol against r²SCAN+rVV10": {"on_each_member's_sign": {"agree": 3, "disagree": 0}, "on_each_pair's_order": {"agree": 1, "disagree": 0, "too_close_to_tell": 2}, "mean_difference": 0.0177, "mean_absolute_difference_as_percent_of_the_mean_size": 5.7, "mean_absolute_difference_in_changes_between_members_as_percent_of_their_mean_size": null}, "RPBE against r²SCAN+rVV10": {"on_each_member's_sign": {"agree": 3, "disagree": 0}, "on_each_pair's_order": {"agree": 1, "disagree": 0, "too_close_to_tell": 2}, "mean_difference": -0.0987, "mean_absolute_difference_as_percent_of_the_mean_size": 32.0, "mean_absolute_difference_in_changes_between_members_as_percent_of_their_mean_size": null}}}, {"quantity": "Ehrlich–Schwoebel barrier, by exchange, in eV", "methods_and_checks": ["Plane-wave PAW in the DFT code. Sites and paths were searched on a learned potential that was corrected to each member's first method, and were converged in every semilocal one, while any hybrid's values are single points. The steps lie only four to six rows apart, and wider terraces weren't tried. That, the slab's thinness and its k-mesh can each move a small value by a large part of itself. An Ehrlich–Schwoebel barrier is the descent's saddle less that of the terrace's hop. Against 5 measured barriers along steps, r²SCAN+rVV10's median error is 35% (0.27 eV), and against 10 measured Ehrlich–Schwoebel barriers it is 0.15 eV (120% of their mean size), with 0.68 eV the worst. PBEsol's are 39% and 136%, and RPBE's 30% and 98%. Always guessing the median measured value would err by 18% and 0.05 eV (44%), so both miss our marks. It was noticed afterwards that one measured descent probably counts from a trap at the step's brink. Counted so, r²SCAN+rVV10's median error falls to 0.10 eV (85%), which still misses. Real steps have kinks, at which descent can be easier."], "members": [{"member": "a B step (with a triangular microfacet) of Ag(111)", "r²SCAN+rVV10": 0.104, "PBEsol": 0.129, "RPBE": 0.03}, {"member": "a close-packed step of Ag(100)", "r²SCAN+rVV10": 0.145, "PBEsol": 0.148, "RPBE": 0.005}, {"member": "an A step (with a square microfacet) of Ag(111)", "r²SCAN+rVV10": 0.273, "PBEsol": 0.31, "RPBE": 0.13}], "agreement": {"margin": 0.02, "all methods": {"on_each_member's_sign": {"agree": 2, "disagree": 0, "too_close_to_tell": 1}, "on_each_pair's_order": {"agree": 2, "disagree": 1}}, "PBEsol against r²SCAN+rVV10": {"on_each_member's_sign": {"agree": 3, "disagree": 0}, "on_each_pair's_order": {"agree": 2, "disagree": 0, "too_close_to_tell": 1}, "mean_difference": 0.0217, "mean_absolute_difference_as_percent_of_the_mean_size": 12.5, "mean_absolute_difference_in_changes_between_members_as_percent_of_their_mean_size": 20.1}, "RPBE against r²SCAN+rVV10": {"on_each_member's_sign": {"agree": 2, "disagree": 0, "too_close_to_tell": 1}, "on_each_pair's_order": {"agree": 2, "disagree": 1}, "mean_difference": -0.119, "mean_absolute_difference_as_percent_of_the_mean_size": 68.4, "mean_absolute_difference_in_changes_between_members_as_percent_of_their_mean_size": 40.8}}}, {"quantity": "energy at the step's foot, from the terrace, in eV", "methods_and_checks": ["Plane-wave PAW in the DFT code. Sites and paths were searched on a learned potential that was corrected to each member's first method, and were converged in every semilocal one, while any hybrid's values are single points. The steps lie only four to six rows apart, and wider terraces weren't tried. That, the slab's thinness and its k-mesh can each move a small value by a large part of itself. It is negative where the step's foot binds the adatom more strongly than the terrace does. It wasn't checked against measurements."], "members": [{"member": "a B step (with a triangular microfacet) of Ag(111)", "r²SCAN+rVV10": -0.523, "PBEsol": -0.557, "RPBE": -0.442}, {"member": "a close-packed step of Ag(100)", "r²SCAN+rVV10": -0.363, "PBEsol": -0.376, "RPBE": -0.289}, {"member": "an A step (with a square microfacet) of Ag(111)", "r²SCAN+rVV10": -0.537, "PBEsol": -0.545, "RPBE": -0.464}], "agreement": {"margin": 0.02, "all methods": {"on_each_member's_sign": {"agree": 3, "disagree": 0}, "on_each_pair's_order": {"agree": 2, "disagree": 0, "too_close_to_tell": 1}}, "PBEsol against r²SCAN+rVV10": {"on_each_member's_sign": {"agree": 3, "disagree": 0}, "on_each_pair's_order": {"agree": 2, "disagree": 0, "too_close_to_tell": 1}, "mean_difference": -0.0183, "mean_absolute_difference_as_percent_of_the_mean_size": 3.9, "mean_absolute_difference_in_changes_between_members_as_percent_of_their_mean_size": 14.9}, "RPBE against r²SCAN+rVV10": {"on_each_member's_sign": {"agree": 3, "disagree": 0}, "on_each_pair's_order": {"agree": 2, "disagree": 0, "too_close_to_tell": 1}, "mean_difference": 0.076, "mean_absolute_difference_as_percent_of_the_mean_size": 16.0, "mean_absolute_difference_in_changes_between_members_as_percent_of_their_mean_size": 4.6}}}, {"quantity": "adsorption energy at the step's foot, in eV", "methods_and_checks": ["Plane-wave PAW in the DFT code. Sites and paths were searched on a learned potential that was corrected to each member's first method, and were converged in every semilocal one, while any hybrid's values are single points. The steps lie only four to six rows apart, and wider terraces weren't tried. That, the slab's thinness and its k-mesh can each move a small value by a large part of itself. An adsorption energy is from the clean slab and the free atom, and is negative where the atom binds. Against 26 measured adsorption energies of metal atoms, nearly all on metals, r²SCAN+rVV10's median error is 26% (0.53 eV; always guessing the measured median gives 15%), and it binds too strongly in 21. That misses our mark of 10%."], "members": [{"member": "a B step (with a triangular microfacet) of Ag(111)", "r²SCAN+rVV10": -2.23, "PBEsol": -2.259, "RPBE": -1.512}, {"member": "a close-packed step of Ag(100)", "r²SCAN+rVV10": -2.124, "PBEsol": -2.166, "RPBE": -1.4}, {"member": "an A step (with a square microfacet) of Ag(111)", "r²SCAN+rVV10": -2.169, "PBEsol": -2.201, "RPBE": -1.469}], "agreement": {"margin": 0.02, "all methods": {"on_each_member's_sign": {"agree": 3, "disagree": 0}, "on_each_pair's_order": {"agree": 3, "disagree": 0}}, "PBEsol against r²SCAN+rVV10": {"on_each_member's_sign": {"agree": 3, "disagree": 0}, "on_each_pair's_order": {"agree": 3, "disagree": 0}, "mean_difference": -0.0343, "mean_absolute_difference_as_percent_of_the_mean_size": 1.6, "mean_absolute_difference_in_changes_between_members_as_percent_of_their_mean_size": 12.3}, "RPBE against r²SCAN+rVV10": {"on_each_member's_sign": {"agree": 3, "disagree": 0}, "on_each_pair's_order": {"agree": 3, "disagree": 0}, "mean_difference": 0.714, "mean_absolute_difference_as_percent_of_the_mean_size": 32.8, "mean_absolute_difference_in_changes_between_members_as_percent_of_their_mean_size": 22.6}}}]}